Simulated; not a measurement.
{"formula": "Cu2NiSn3S8", "space_group": "R-3m", "property": "Mössbauer parameters", "of": {"nucleus": "119Sn"}, "method": {"name": "r²SCAN", "program": "dft", "known_error": "In our tests its isomer shifts missed 27 measured ones by 0.12 mm/s on average, and its splittings were typically a quarter off, and too large for tin(II)."}, "notes": ["The parameters are for atoms at rest. Velocities are for the γ ray of 23.87 keV. The splitting has the sign of eQVzz, for the excited level's tabulated quadrupole moment Q of −132 mb (Stone, IAEA, INDC(NDS)-0833, 2021).", "The hyperfine field rests on the calculated magnetic order, leaves out its orbital and dipolar parts, and isn't given as a value. At Sb in Pd₂MnSb it was 15% too large (Phys. Rev. C 13, OSTI 7362589).", "The isomer shift is against CaSnO₃ or SnO₂, from the density at the nucleus by a straight line that is fitted to the measured shifts of 27 sites. How well it ranks similar crystals hasn't been tested.", "Spin–orbit coupling is left out, which can move the gradients at and beside Sn. In our tests it moved some heavy elements' by next to nothing, and Bi's in Bi₂Se₃ by over half.", "The gradients are those of the magnetic state, whose order, uneven filling of the orbitals or slight distortion can give a site a gradient or an asymmetry that the structure's symmetry forbids.", "A range runs over a site's atoms, which the magnetic state makes differ.", "The remaining notes are on the crystal's structure and ground state.", "r²SCAN can choose the wrong magnetic order, or give one to a crystal that really has none."], "caution": "The crystal's structure or ground state is in some doubt; see the notes after the results.", "structure": {"cell": {"a": 7.336, "c": 17.683}, "sites": [["Cu", "6c", 0, 0, 0.3849], ["Ni", "3a", 0, 0, 0], ["Sn", "9d", 0.5, 0, 0.5], ["S", "6c", 0, 0, 0.2516], ["S", "18h", 0.1569, 0.8431, 0.0811]], "relaxed_in": "r²SCAN", "starting_structure": "a calculated one from the Materials Project"}, "values": {"sites": {"Sn": {"isomer_shift_mm_per_s": 1.31, "quadrupole_splitting_mm_per_s": -0.4, "Vzz_1e21_V_per_m2": 4.63, "asymmetry": {"from": 0.47, "to": 0.49}, "Vzz_axis": "towards a neighbouring S", "contact_hyperfine_field_T": null}}}, "ground_state": {"method": "r²SCAN", "program": "dft", "energy_above_hull_meV_per_atom": 0, "magnetic_order": "antiferromagnetic"}, "notes_on_the_results": {"notes": ["At Sn the calculation gives a contact hyperfine field of size 0.0 to 8.5 T.", "By Löwdin's projections, Sn's valence shell holds 1.21 s and 1.97 p electrons, of which the p orbital along the axis of Vzz holds 0.64 electrons, and the two across it 0.66 each on average. These counts move charge from anions to cations, so they compare only between sites with like neighbours, and to about 0.03 electron. In our tests an imbalance of under 0.2 electron followed the gradient poorly. In a few test crystals an s electron was worth about +3.6 mm/s of shift, and a p electron −0.4.", "The remaining notes are on the crystal's structure and ground state.", "Without a U, the gap in r²SCAN of a compound with moments on an open d shell can be several times too narrow."]}, "run_times": {"this_property": ["r²SCAN single point with electric field gradients (28 atoms, 72 k-points, spin-polarised): 29 s on 16 vCPUs (AMD EPYC).", "r²SCAN single point (28 atoms, 72 k-points, spin-polarised): 44 s on 16 vCPUs (AMD EPYC).", "Together these used 19 vCPU-minutes."]}}